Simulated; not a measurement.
{"fragment": "BH3", "formula": "BH3", "covered_by": "Cl*, 4 in the cell, or 4.0 a nm²", "face": "Rh(111)", "about": "Part of a network of reactions for the thermal atomic layer deposition of Rh on itself. The slab was cut from the crystal at rev-vdW-DF2's lattice (a = 3.811 Å), and is 6.6 Å thick, with its lowest 50% of atoms held. In rev-vdW-DF2's tests of this slab with Cl, CO and an adatom, a finer k-mesh than the energies' moved an energy of adsorption by up to 0.01 eV (0.6%), a wider cell (where the site was the same) by 0.04 eV (2.1%), and more held layers by 0.06 eV (3.0%), where the percentages are of those energies' mean size. The clean slab has no moment in rev-vdW-DF2, but r²SCAN+rVV10 has a magnetic state that is 3 meV an atom lower, which isn't used.", "method": "Plane-wave PAW DFT in our DFT code. rev-vdW-DF2 made the structures and vibrations, from starts that learned potentials proposed, and r²SCAN+rVV10, optB88-vdW and RPBE are single points on those structures. optB88-vdW is close kin to rev-vdW-DF2, so their agreement shows little. RPBE has no dispersion, so it binds large fragments too weakly, to the slab and to each other. A star marks what is adsorbed. Energies are electronic, with no zero-point energy unless they say so. PET-MAD ran with D3 dispersion. The slab is Rh64, with its lowest 32 atoms held, in a cell of 1.01 nm² by 22.5 Å, with a dipole correction. Its k-mesh is 2×2 shifted for structures and 3×3 shifted for energies, which are extrapolated from a Gaussian smearing of 0.2 eV. Each energy had a search for lower electronic states. rev-vdW-DF2's also tested for a magnet, and the other methods have spin only where it found one. In a bond or a structure the slab's atoms are marked (s) and the layer's (l), and z is from the slab's highest atom under the layer alone. Atoms count as bonded within 1.22 times the sum of their covalent radii plus 0.1 Å, and hollows of different stacking aren't told apart. Wavenumbers are with the slab held still, so by the reduced mass the stretch of a bond to one of its atoms is too low, by up to about half where that atom is much the lighter. The layer is held still too, so the stretch of a heavy atom's bond to one of its light atoms can be several times too low. The layer's copies are spectators, and whatever the equation names is added to them. Every structure has that same count, which stay whole on the slab but are arranged anew, and its energy is taken against the layer alone, as its own search arranged it, which needn't be the lowest way. What is added can squeeze the spectators into the rest of a small cell, which can cost more than on a wide face at this coverage. Only a metal atom that is added, bare or in a complex, may bond to spectators, and not if one of its ligands is their like. Any other bond to one counts as another species, and so as another step. Whether such a layer would form, or last at a process's temperature, isn't tested here.", "the_layer_alone_in_rev-vdW-DF2": {"copies_by_their_bonds": {"Cl to 3 Rh": 4}}, "known_errors": ["Against 9 binding energies of H, O and small molecules on Ru, Rh and Ir, derived from measurements, the mean absolute error was 0.33 eV (29% of the mean size) in rev-vdW-DF2, 0.49 (43%) in r²SCAN+rVV10, 0.33 (29%) in optB88-vdW and 0.29 (25%) in RPBE. In rev-vdW-DF2, all of them were too strong. RPBE's error is mostly that of NH₃ and two alkanes, which it binds too weakly or not at all. In rev-vdW-DF2, 7 differences between them of over 0.2 eV (0.61 on average) were 25% off, and 100% had the right sign. So rev-vdW-DF2 missed our pass mark (0.2 eV and 25%, with differences under 50% off and 85% right in sign). Trends between faces are barely tested. No measured case had a halogen, a precursor or a large ligand, or was on Mo or a compound.", "That check is of clean faces. Among spectators only two values were checked, water's binding among O on Ru and CO's barrier to burning among O on Rh (with 0.44 of a layer, against the measured 0.5), and the mean absolute error was 0.18 eV (20% of the mean size) in rev-vdW-DF2, 0.33 (37%) in r²SCAN+rVV10, 0.18 (21%) in optB88-vdW and 0.27 (30%) in RPBE. These are too few for a pass.", "A lower arrangement may exist. A fragment that is no step's reactant has seldom had such a start.", "Of 161 random states and tops on covered faces, a search twice as long from another seed found one lower by over 0.1 eV for 29 (18%), by 1.12 eV at most, and only a higher one for 25. It found one for 1 of the 2 that had none.", "In 14 random cases with no spin in the narrower cells, VASP's r²SCAN+rVV10 gave the saddles' heights over their two ends within 0.008 eV of this program's on average (1.0% of their mean size), and 0.04 eV at worst."], "search": "The learned potential PET-MAD relaxed 72 starts, and then 32 changes to the lowest. Some were set aside, as it broke up (1 start); it bonded to a spectator (1 start). Another learned potential relaxed the lowest again. DFT relaxed 4 of the proposed structures.", "reaction": "BH3(g) → BH3*", "its_energy_eV": {"covered": {"rev-vdW-DF2": -2.39, "r²SCAN+rVV10": -2.68, "optB88-vdW": -2.17, "RPBE": -1.66, "range": "1.02 eV, 46% of their mean size (0.51 eV without RPBE)", "signs": "agree"}, "clean": {"rev-vdW-DF2": -2.69, "r²SCAN+rVV10": -3.05, "optB88-vdW": -2.44, "RPBE": -2.04}}, "rise_from_the_clean_face_eV": {"rev-vdW-DF2": 0.3, "r²SCAN+rVV10": 0.36, "optB88-vdW": 0.28, "RPBE": 0.38, "range": "0.10 eV, 30% of their mean size (0.08 eV without RPBE)", "signs": "agree"}, "in_rev-vdW-DF2": {"bonded": "B to 3 Rh; H to 1 Rh (×3)", "bonded_on_the_clean_face": "B to 3 Rh; H to 1 Rh (×3)", "bonds_to_the_slab_Å": {"B1–Rh(s)": [2.12, 2.12, 2.12], "H2–Rh(s)": [1.83], "H3–Rh(s)": [1.82], "H4–Rh(s)": [1.83]}, "own_bonds_Å": {"B1–H2": 1.31, "B1–H3": 1.31, "B1–H4": 1.31}, "bader_charge_e": -0.06, "bader_charges_e": {"B1": 1.08, "H2": -0.39, "H3": -0.37, "H4": -0.38}, "work_function_eV": {"the_layer_alone": 5.21, "with_it": 5.26}, "wavenumbers_cm-1": "367 373 466 528 602 627 858 876 1178 1814 1873 1895", "to_the_nearest_spectators_Å": ["H2–Cl(l) 3.26", "H4–Cl(l) 3.32", "H3–Cl(l) 3.70"], "structure_Å": "B1 0.00 0.00 1.44; H2 1.07 -0.63 1.84; H3 0.00 1.26 1.83; H4 -1.09 -0.61 1.83; Rh(s) -1.37 -0.78 0.03; Rh(s) 1.37 -0.81 0.04; Rh(s) 0.02 1.59 0.04; Cl(l) 4.02 0.75 1.86; Cl(l) -1.36 -3.92 1.85; Cl(l) -3.41 2.68 2.00"}, "run_times": ["a search for a fragment's layers with the learned potential PET-MAD (80 atoms): 1,320 s on 16 vCPUs (AMD EPYC).", "anneals by molecular dynamics, and relaxations with a learned potential, and not DFT (68 atoms): 90 s on one shared H100.", "relaxations with a learned potential, and not DFT, 2 runs (68 to 72 atoms): 1 to 2 s each on one shared H100.", "rev-vdW-DF2 relaxation of a slab in our DFT code, 8 runs (68 to 72 atoms): 31 to 153 s each on 16 vCPUs (AMD EPYC, Intel Xeon).", "rev-vdW-DF2 single point on a slab in our DFT code, with a search for lower electronic states, 3 runs (68 to 72 atoms): 21 to 1,074 s each on 16 vCPUs (AMD EPYC, Intel Xeon).", "a search for a fragment's poses with the learned potential PET-MAD (68 atoms): 117 s on 16 vCPUs (AMD EPYC).", "a search for a fragment's poses among spectators with the learned potential PET-MAD (72 atoms): 154 s on 16 vCPUs (AMD EPYC).", "r²SCAN+rVV10 single point on a slab in our DFT code, with a search for lower electronic states, 2 runs (68 to 72 atoms): 103 to 152 s each on 16 vCPUs (AMD EPYC).", "optB88-vdW single point on a slab in our DFT code, with a search for lower electronic states, 2 runs (68 to 72 atoms): 36 to 112 s each on 16 vCPUs (AMD EPYC, Intel Xeon).", "RPBE single point on a slab in our DFT code, with a search for lower electronic states, 2 runs (68 to 72 atoms): 30 to 158 s each on 16 vCPUs (AMD EPYC, Intel Xeon).", "rev-vdW-DF2 force constants of an adsorbate by finite differences in our DFT code (72 atoms): 783 s on 16 vCPUs (Intel Xeon)."]}